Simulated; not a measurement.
{"formula": "ZrSeS", "space_group": "P3m1", "property": "phonon spectrum", "method": {"name": "harmonic phonons by finite displacements in r²SCAN+rVV10", "program": "The DFT code for the forces and phonopy 4.13 for the interpolation, with our own scripts for the force constants and sums", "known_error": "In our tests of r²SCAN on insulators without moments, the highest optical frequency at Γ, without any longitudinal shift, was typically 1.3% from the measured one (91 crystals) and the entropy at 298 K 1.2% (62), with nine in ten within about 6 and 4%, but one soft polar mode was 30% too low."}, "notes": ["The force constants are from frozen waves at 8 distinct wavevectors, on a superlattice that is at least 12 Å across.", "The LO–TO splitting is from Born charges and ε∞ found by perturbation theory with r²SCAN.", "The optical frequencies at Γ are without the shift of the longitudinal modes.", "The sums over the modes are given whether or not the crystal survives to each temperature, and leave out anharmonicity and thermal expansion.", "An instability between the calculated wavevectors could be missed, as could a weak one to a uniform strain.", "The Debye temperature is that of a Debye spectrum with the same mean frequency, and can lie far from the usual one, which rests on the sound waves.", "The dispersion's lines are in the reciprocal axes of the conventional cell, and run from Γ up to the wave that doubles the primitive cell. A point with * is interpolated, which is least sure for the lowest branches, and can make a real mode imaginary. At ζ = 0 the longitudinal modes have their shift for that direction."], "caution": "Some of these results are doubtful; see the notes after them.", "values": {"has_imaginary_modes": false, "highest_frequency_cm-1": 327, "optical_frequencies_at_gamma_cm-1": [124, 124, 224, 224, 234, 312], "highest_longitudinal_frequency_at_gamma_cm-1": 326, "frequencies_at_zone_boundary_cm-1": {"A": [26, 26, 51, 125, 125, 224, 224, 231, 327], "L": [67, 102, 129, 151, 180, 225, 226, 288, 301], "M": [70, 102, 129, 154, 179, 224, 225, 287, 307]}, "dispersion_cm-1": {"(ζ, 0, 0)": {"ζ = 0": [0, 0, 0, 124, 180, 224, 234, 311, 312], "ζ = 1/8*": [24, 44, 70, 127, 184, 223, 230, 301, 315], "ζ = 1/4": [47, 73, 119, 131, 191, 219, 224, 287, 317], "ζ = 3/8*": [65, 92, 131, 146, 185, 220, 226, 282, 315], "ζ = 1/2": [70, 102, 129, 154, 179, 224, 225, 287, 307]}, "(ζ, ζ, 0)": {"ζ = 0": [0, 0, 0, 124, 180, 224, 234, 311, 312], "ζ = 1/6*": [52, 87, 128, 143, 192, 213, 234, 284, 311], "ζ = 1/4": [66, 122, 149, 163, 185, 211, 250, 283, 300], "ζ = 1/3*": [67, 148, 148, 177, 179, 209, 259, 287, 293], "ζ = 1/2": [70, 102, 129, 154, 179, 224, 225, 287, 307]}, "(0, 0, ζ)": {"ζ = 0": [0, 0, 0, 124, 124, 224, 224, 236, 326], "ζ = 1/8*": [10, 10, 19, 124, 124, 224, 224, 236, 326], "ζ = 1/4*": [19, 19, 36, 125, 125, 224, 224, 234, 326], "ζ = 3/8*": [24, 24, 47, 125, 125, 224, 224, 232, 327], "ζ = 1/2": [26, 26, 51, 125, 125, 224, 224, 231, 327]}}, "density_of_states": {"bin_width_cm-1": 20, "percent_of_modes": [0, 1, 5, 8, 4, 4, 10, 10, 4, 9, 8, 11, 3, 1, 12, 9, 0]}, "mean_frequency_cm-1": 184, "mean_frequency_by_element_cm-1": {"Zr": 153, "Se": 150, "S": 248}, "debye_temperature_of_the_mean_frequency_K": 352, "widest_gap_cm-1": 12, "branch_groups": [{"branches": 5, "range_cm-1": [0, 193], "kinetic_energy_percent": {"Se": 50, "Zr": 43}}, {"branches": 4, "range_cm-1": [205, 327], "kinetic_energy_percent": {"S": 66, "Zr": 22, "Se": 13}}], "zero_point_energy_meV_per_atom": 34.2, "vibrational_free_energy_meV_per_atom": {"50 K": 34, "100 K": 30, "200 K": 12, "298 K": -16, "600 K": -145, "1000 K": -376}, "vibrational_entropy_J_per_K_mol_atoms": {"50 K": 3.4, "100 K": 10.5, "200 K": 23.2, "298 K": 32.1, "600 K": 48.8, "1000 K": 61.4}, "isochoric_heat_capacity_J_per_K_mol_atoms": {"50 K": 6.4, "100 K": 14.5, "200 K": 21.2, "298 K": 23.1, "600 K": 24.5, "1000 K": 24.8}, "isochoric_specific_heat_at_298_K_J_per_g_K": 0.343, "mean_on_site_force_constant_N_per_m": {"Zr": 162, "Se": 118, "S": 123}, "rms_displacement_along_one_axis_at_298_K_Å": {"Zr": 0.1, "Se": 0.095, "S": 0.095}, "rms_displacement_along_one_axis_at_0_K_Å": {"Zr": 0.041, "Se": 0.042, "S": 0.05}, "rms_displacement_by_axis_at_298_K_Å": {"Zr": {"c": 0.129, "perpendicular to c": 0.081}, "Se": {"c": 0.101, "perpendicular to c": 0.091}, "S": {"c": 0.102, "perpendicular to c": 0.09}}}, "structure": {"cell": {"a": 3.731, "c": 6.029}, "sites": [["Zr", "1a", 0, 0, 0], ["Se", "1b", "1/3", "2/3", 0.2686], ["S", "1c", "2/3", "1/3", 0.7697]], "relaxed_in": "r²SCAN+rVV10", "starting_structure": "a calculated one from the Materials Project"}, "ground_state": {"method": "r²SCAN+rVV10", "program": "dft", "energy_above_hull_meV_per_atom": 0, "magnetic_order": "none"}, "notes_on_the_results": {"notes": ["The zone's boundary is listed only where a wave doubles the cell. The softest mode there has 47% of its kinetic energy on Zr, 38% on Se and 15% on S, and moves the atoms mostly perpendicular to c.", "The displacements are rough, since they rest on long waves that slide layers, chains or molecules past one another.", "The remaining notes are on the crystal's structure and ground state.", "At its size, the gap in r²SCAN+rVV10 is typically 20 to 40% too narrow, by our tests, and can be under half the real one."]}, "run_times": {"this_property": ["r²SCAN+rVV10 single point, 7 runs (3 atoms, 864 k-points): 27 to 50 s each on 4 vCPUs, summing to 4.0 min.", "r²SCAN+rVV10 single point, 37 runs: from 13 s (6 atoms, 432 k-points) to 35 s (12 atoms, 216 k-points) on 16 vCPUs (AMD EPYC), summing to 15 min.", "r²SCAN DFPT permittivity and Born charges with their ground state (3 atoms, 243 k-points, 1,125-point k-mesh for the density and further k-points of its own for the field's response): 23 s on 4 vCPUs (AMD EPYC 9R05).", "phonopy, phonon spectrum and thermal properties from given force constants (3 atoms): 1 s on 4 vCPUs (Intel Xeon).", "phonopy, phonon density of states from given force constants (3 atoms): 1 s on 4 vCPUs (Intel Xeon).", "phonopy, phonon dispersion from given force constants (3 atoms): 1 s on 4 vCPUs (Intel Xeon).", "Together these used 4.2 vCPU-hours."]}}